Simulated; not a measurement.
{"formula": "Bi2Te2Se", "space_group": "R-3m", "property": "vacancy", "of": {"defect": "Se vacancy", "charge": 0}, "method": {"name": "r²SCAN+rVV10 supercell, relaxed in a fixed cell", "program": "dft", "known_error": "In 25 pure metals the vacancy's energy was 0.3 eV from the measured one on average and up to 1.1 eV off, and five vacancies other than O's in compounds with a gap were 0.2 to 1.1 eV too low; no alloy or metallic compound was checked, and of magnetic compounds only two oxides, whose O vacancies were 0.3 and 0.9 eV too high."}, "notes": ["It is in a supercell of 60 atoms that repeats every 12.9 Å.", "In the compound the chemical potential of Se is at most its element's, and wherever it is lower, the vacancy costs less by as much.", "Only the neutral defect was calculated, though in a crystal with a gap a charged one may cost less.", "The values leave out spin–orbit coupling.", "The remaining notes are on the crystal's structure and ground state.", "The ground state's two gaps alone don't show whether spin–orbit coupling has inverted the bands.", "Without spin–orbit coupling, the gap in r²SCAN+rVV10 of a compound of Pb, Bi or Po can be far wider than the real one, as it is in PbTe and Bi₂Te₃.", "With spin–orbit coupling a gap in r²SCAN+rVV10 is usually too narrow, unless the bands are inverted, so it needn't be nearer the real one than the gap without."], "values": {"formation_energy_with_its_atom_put_in_its_element_eV": 2.36, "the_same_with_no_atom_moved_eV": 2.43, "element_as": "trigonal Se (space group P3_121)", "change_of_net_moment_muB": 0.0}, "structure": {"cell": {"a": 4.303, "c": 30.935}, "sites": [["Bi", "6c", 0, 0, 0.3931], ["Te", "6c", 0, 0, 0.2168], ["Se", "3a", 0, 0, 0]], "relaxed_in": "r²SCAN+rVV10", "starting_structure": "a calculated one from the Materials Project"}, "ground_state": {"method": "r²SCAN+rVV10", "program": "dft", "energy_above_hull_meV_per_atom": 0, "magnetic_order": "none"}, "notes_on_the_results": {"notes": ["Relaxing moves the nearest atoms: 6 Bi by 0.09 Å inwards on average.", "The crystal's gap in r²SCAN+rVV10 is 0.54 eV, and the vacancy leaves 2.0 electrons in it, about 0.4 eV above the valence band. In so small a cell, the vacancy's energy can lie 0.5 eV from a lone one's.", "A learned potential (PET-OMat) gave DFT its first guess, and found no other low minimum by pushing the atoms around this vacancy."]}, "run_times": {"this_property": ["The learned potential PET-OMat, relaxations of a supercell with a vacancy (59 atoms, 1 defect position): 27 s on 16 vCPUs (Intel Xeon).", "r²SCAN+rVV10 relaxation in a fixed cell, 2 runs (8 k-points, 5 steps): 43 s (60 atoms) and 53 s (59 atoms) on 16 vCPUs (AMD EPYC).", "r²SCAN+rVV10 single point, 4 runs (59 atoms): from 29 s (8 k-points) to 69 s (8 k-points, spin-polarised) on 16 vCPUs (AMD EPYC), summing to 3.7 min.", "r²SCAN+rVV10 single point, 2 runs (5 atoms): 7 s (96 k-points) and 16 s (324 k-points) on 4 vCPUs (AMD EPYC).", "Together these used 94 vCPU-minutes.", "Its runs, timed or not, include those on the perfect crystal, but not any shared ones behind its element's energy."]}}